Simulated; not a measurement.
{"formula": "Ca4PtAg", "space_group": "P4/mmm", "property": "orbital make-up of the electronic states", "method": {"name": "r²SCAN, with Löwdin's projections of the states", "program": "our DFT code", "known_error": "In our tests on 61 crystals, our DFT code and VASP agreed within 0.05 eV on a centre and 1 point on a share nine times in ten, but another choice of orbitals often changes a share by 10 to 60% of itself, and typically moves a centre by 0.1 eV, or by 0.3 for an early metal's d and 0.7 for a metal's p."}, "notes": ["Our DFT code projects the states on free atoms' orbitals, made orthogonal by Löwdin's method, and our own script averages over energy, so counts and shares are approximate.", "A shell's centre is the mean energy of the middle 80% of its filled states, over all its element's atoms, and its marks are the means around their 10% and 90% points. Its count includes its share of the bonds, so a formally empty shell has one too.", "Energies are from the Fermi level, and states are counted down to −12 eV. A shell may have gaps between its marks, so its centre is a mean and needn't be a level. Weight in a distant band can pull a mark far out, and the centre too.", "Densities of states are of both spins, and are converged to about 5%, except beside narrow peaks and in dips. Those at the Fermi level are averaged over about 0.1 eV, so beside a steep edge they take in its tail.", "The empty d shell of Ca is projected on for the shares, and not for the counts.", "The d shell of Ca is wide enough to take in part of the neighbours' states, so its weight at the Fermi level can be too high.", "These states are calculated without spin–orbit coupling, which would split Pt 5d."], "caution": "Some of these results are doubtful; see the notes after them.", "values": {"filled_shells": {"Pt 5d": {"electrons_per_atom": 9.6, "centre_eV": -3.18, "lower_mark_eV": -3.3, "upper_mark_eV": -3.1}, "Ag 4d": {"electrons_per_atom": 9.9, "centre_eV": -5.39, "lower_mark_eV": -5.5, "upper_mark_eV": -5.3}}, "states_at_the_fermi_level_per_eV_per_atom": 0.43, "mean_states_per_eV_per_atom_in_ranges_from_the_fermi_level": {"−1.5 to 0 eV": 0.49, "−0.3 to 0 eV": 0.41, "0 to 0.3 eV": 0.51, "0 to 1.5 eV": 0.85}, "shares_at_the_fermi_level_percent": {"Ca 3d": 46, "Pt 5d": 2, "Ag 4d": 1, "the rest": 51}, "states_at_the_fermi_level_per_eV_per_atom_of_its_element": {"Ca 3d": 0.29, "Pt 5d": 0.059, "Ag 4d": 0.016}}, "structure": {"cell": {"a": 5.027, "c": 7.182}, "sites": [["Ca", "4i", 0, 0.5, 0.2368], ["Pt", "1a", 0, 0, 0], ["Ag", "1d", 0.5, 0.5, 0.5]], "relaxed_in": "r²SCAN", "starting_structure": "a calculated one from the Alexandria database"}, "ground_state": {"method": "r²SCAN", "program": "our DFT code", "energy_above_hull_meV_per_atom": 79, "magnetic_order": "none"}, "notes_on_the_results": {"notes": ["Within 1.5 eV of the Fermi level the density of states, per eV and atom and averaged over about 0.1 eV, is highest (1.55) at +0.80 eV. It stays above half of that from +0.28 to +1.03 eV. Within 1.5 eV of the Fermi level it is lowest (0.19) at +1.20 eV.", "The rest of the states lies in shells that aren't named, such as most elements' outer s, or in no orbital, as between the atoms. At the Fermi level it is so large that the named shells are a poor description. Most metals' empty p shells aren't projected on, so their neighbours' counts and shares take in part of that weight."]}, "run_times": {"this_property": ["Our DFT code, r²SCAN single point with density of states, 2 runs (6 atoms, 245 k-points, 1,521-point k-mesh for the density of states): 21 to 23 s each on 4 vCPUs (AMD EPYC).", "Of these, the runs added for the analysis of the shells (methods run: r²SCAN) used 84 vCPU-seconds.", "Of these, the runs added for the analysis of the Fermi level (methods run: r²SCAN) used 92 vCPU-seconds.", "A calculation may also rest on runs that weren't added for it."]}}